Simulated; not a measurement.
{"formula": "Sc5As2", "space_group": "C2/c", "property": "plasma frequency and Fermi velocity", "method": {"name": "r²SCAN", "program": "The DFT code and BoltzTraP2 26.3.1", "known_error": "In our tests on 28 metals, its plasma frequencies missed the measured ones by 13% in the median and were mostly too high, most of all in the magnets Fe and FeSn, at 1.7 and 2.6 times the measured."}, "notes": ["BoltzTraP2 interpolated the bands from 550 irreducible k-points. The sums over the Fermi surface are at 300 K, without spin–orbit coupling. The plasma frequency is Drude's, unscreened. All electrons are taken to have one mean free path λ, which isn't calculated. Correlations that make electrons heavier are left out.", "These are the figures of the magnetic order that is given, and can change much with that order."], "caution": "The crystal's structure or ground state is in some doubt; see the notes after the results.", "values": {"plasma_frequency_eV": 1.5, "rms_fermi_velocity_1e5_m_per_s": 1.48, "resistivity_times_mean_free_path_1e-16_ohm_m2": 35.3, "lowest_plasma_frequency_eV": 1.32, "highest_plasma_frequency_eV": 1.75, "resistivity_times_mean_free_path_along_best_axis_1e-16_ohm_m2": 26.7, "resistivity_times_mean_free_path_along_worst_axis_1e-16_ohm_m2": 44.3, "spin_polarisation_of_current_percent": -2}, "structure": {"cell": {"a": 14.564, "b": 5.88, "c": 7.055, "beta": 97.15}, "sites": [["Sc", "4e", 0, 0.1271, 0.25], ["Sc", "8f", 0.0927, 0.3928, 0.9266], ["Sc", "8f", 0.2259, 0.0926, 0.3162], ["As", "8f", 0.1051, 0.1781, 0.5872]], "relaxed_in": "r²SCAN", "starting_structure": "a calculated one from the Alexandria database"}, "ground_state": {"method": "r²SCAN", "program": "dft", "energy_above_hull_meV_per_atom": 38, "magnetic_order": "ferromagnetic", "kind_of_order_is_decided_in_this_method": false}, "notes_on_the_results": {"notes": ["The plasma frequency is 1.75 eV at 20° from [101], 1.39 at 18° from [10−1] and 1.32 along b, with a root mean square of 1.50.", "The resistivity times λ is 26.7 × 10⁻¹⁶ Ω m² at 23° from [101], 40.2 at 16° from [10−1] and 44.3 along b, with a harmonic mean of 35.3.", "The mean plasma frequency is 1.05 eV for the majority spin and 1.07 eV for the minority spin, which add in squares. In these sums the two spins have 0.44 and 0.40 states per eV and atom, with root-mean-square velocities of 1.43 and 1.53 × 10⁵ m/s. With one relaxation time, the current's spin polarisation is 2%, in favour of the minority spin.", "The remaining notes are on the crystal's structure and ground state.", "The magnetic order is undecided, since a rougher run with opposed spins, which are slight within the atomic spheres, ended near or below parallel spins and wasn't followed up. DFT often gives a metal weak moments that the real one lacks, so this one's may not be real."]}, "run_times": {"this_property": ["r²SCAN single point with band energies, 5 runs (14 atoms, 320 k-points, spin-polarised): from 58 s (bands at 208 k-points) to 1.8 min (bands at 320 k-points) on 16 vCPUs (AMD EPYC), summing to 7.2 min.", "BoltzTraP2, band interpolation and Boltzmann transport, 3 runs (14 atoms, 18 bands): from 3 s (82 irreducible k-points) to 5 s (550 irreducible k-points) on 4 vCPUs (AMD EPYC), summing to 12 s.", "Together these used 1.9 vCPU-hours."]}}